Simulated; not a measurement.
{"formula": "CaMg(CO3)2", "space_group": "R-3", "property": "relaxed structure and ground state", "method": {"name": "rVV10", "program": "VASP 6.6.1", "in_general": "The crystal is relaxed with density functional theory in VASP, a plane-wave PAW code, using rVV10, a nonlocal van der Waals functional, with spin. DFT starts from a learned potential's guess (PET-MAD or PET-OMat) where that lies near the starting structure, and from the starting structure too where the guess goes far. A few collinear magnetic orders are tried wherever a moment survives, and the relaxation keeps the starting symmetry unless such an order lowers it. All this is at 0 K, for perfectly ordered crystals, without zero-point energy, spin–orbit coupling or a Hubbard U. VASP gives the energies, forces and stresses, and our own optimiser moves the atoms and the cell, with the stress corrected for the finite cutoff."}, "values": {"volume_Å3_per_atom": 10.82, "density_g_per_cm3": 2.83, "formation_energy_eV_per_atom": -2.302, "band_gap_eV": 4.99, "least_direct_gap_eV": 5.41, "magnetic_order": "none"}, "structure": {"cell": {"a": 4.846, "c": 15.966}, "sites": [["Ca", "3a", 0, 0, 0], ["Mg", "3b", 0, 0, 0.5], ["C", "6c", 0, 0, 0.2431], ["O", "18f", 0.0332, 0.283, 0.2441]], "relaxed_in": "rVV10", "starting_structure": "a measured one from the Crystallography Open Database", "before_relaxation": {"space_group": "R-3", "cell": {"a": 4.807, "c": 16.002}, "sites": [["Ca", "3a", 0, 0, 0], ["Mg", "3b", 0, 0, 0.5], ["C", "6c", 0, 0, 0.2429], ["O", "18f", 0.0354, 0.2834, 0.2439]]}}, "measured": ["Measured at 297 K: a = 4.807 Å and c = 16.002 Å (Reeder and Markgraf, American Mineralogist 71, 795, 1986; COD 9001004). The relaxed volume is 1.4% larger. In the measured cell, the relaxed fractional coordinates put every atom within 0.01 Å of its measured place."], "notes_on_the_results": {"notes": ["Relaxed CaMg(CO₃)₂: space group R-3, 10 atoms in the primitive cell, 10.82 Å³ per atom, 2.83 g/cm³", "Neighbours: Ca has 6 O at 2.38 Å [CaO₆ octahedron]. Mg has 6 O at 2.10 Å [MgO₆ octahedron]. C has 3 O at 1.30 Å. O has 1 C at 1.30 Å, 1 Mg at 2.10 Å and 1 Ca at 2.38 Å. The shortest Ca–Mg distance is 3.86 Å.", "Formation energy: −2.302 eV per atom, from fcc Ca (space group Fm-3m), hcp Mg (space group P6_3/mmc), graphite (space group P6_3/mmc) and O₂ molecules.", "Magnetism: no moments survive from a start with parallel spins.", "Band gap (rVV10): 4.99 eV, indirect, from a point near k = (0.56, −0.13, 0.56) to the zone-boundary point k = (0, 0, 1.5). The least direct gap is 5.41 eV, at the zone-boundary point k = (0, 0.5, 1). Here k is in the reciprocal axes of the conventional cell."]}, "run_times": {"this_calculation": ["VASP, rVV10 single point, 2 runs (10 atoms): 25 s (50 k-points, spin-polarised, light settings) and 56 s (196 k-points) on 16 vCPUs.", "The learned potential PET-OMat, finite-difference Hessian to precondition DFT's relaxation (10 atoms): 9 s on 4 vCPUs (Intel Xeon).", "VASP, rVV10 relaxation (10 atoms, 50 k-points, 3 steps): 59 s on 16 vCPUs (Intel Xeon).", "VASP, rVV10 single point with band energies (10 atoms, 98 k-points, bands at 242 k-points): 1.7 min on 16 vCPUs (AMD EPYC).", "Together these used 65 vCPU-minutes."]}}